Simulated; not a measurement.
{"material": "amorphous Y₀.₉Hf₀.₁O₁.₁₃N₀.₂₈ on GaN", "family": "amorphous insulators on GaN and silicon carbide", "design": {"channel": "GaN", "host": "Y", "guest": "Hf", "share": 0.1, "nitrogen": 0.2}, "what": "one cell of amorphous Y₀.₉Hf₀.₁O₁.₁₃N₀.₂₈", "formula": "Hf4Y37N11O47", "method": "Quenched from the melt with the learned potential PET-MAD, which also gave the vibrations, and relaxed with its cell in r²SCAN (our DFT code). The gap with vibrations is from one snapshot, so its difference from the gap at rest is noisy. A gap is at Γ. It passes over one filled level for every 20 anions, and up to as many empty ones that are spread over fewer than ten atoms. The optical permittivity is from r²SCAN in VASP.", "check_against_measurements": {"summary": "Barriers for holes were compared with 18 photoemission values from three groups, mostly of simple oxides on GaN. A change of insulator within one group's values was 0.63 eV off, against 1.03 eV for predicting no change, but among the metal oxides alone it was hardly better than predicting no change. Barriers for electrons failed the same check (1.6 eV off, no better than no change), and oxynitrides, the interface's own dipole and the other properties are unchecked.", "properties": {"barrier for holes": {"bar": "missed, with an error in a change of 0.63 eV, where 0.5 was allowed and predicting no change gives 1.03", "least_change_taken_as_resolved": "0.65 eV"}}, "failed": {"barrier for electrons": "an error in a change of 1.63 eV, against a bar of 0.50 and 1.60 for predicting no change"}}, "known_limit": "Against 12 measured cases on GaN and SiC, ten of this method's conduction edges were within about 0.8 eV, as often high as low. MgO's was about 3 eV too low, and that of an oxide of Al and Ti 1.5 eV too high. So a change in the barrier for electrons between insulators was no better than predicting none.", "caveats": ["By our own rule, a cell is partly crystallised if its cations' strongest Bragg peak is over half a perfect crystal's. Glassy ones have 0.15 to 0.4 of it, and some lie between.", "The hybrid's gaps of these glasses can miss those of real films by about 2 eV either way. Silica's is 9.9 eV against a measured 8.9 (Afanas'ev and Stesmans, 2000), and MgO's barriers on GaN are 2.3 eV for holes and 0.1 for electrons, against a measured 1.2 and 2.8 (Supardan and colleagues, 2019)."], "quench_ps": 13.8, "partly_crystallised": false, "density_g_cm3": 5.243, "optical_permittivity_zz": 4.164, "gap_ev": {"r2scan": 2.88, "hse06": 3.634, "dielectric_dependent_pbe0": 4.282, "dielectric_dependent_pbe0_with_vibrations": 4.05}, "cations": {"Hf": {"anions_around": 5.25, "median_bond_angstrom": 2.067}, "Y": {"anions_around": 5.676, "median_bond_angstrom": 2.293}}, "largest_force_left_ev_angstrom": 0.07, "structure_from_learned_potential": {"lattice_angstrom": [[11.585, 0.0, 0.0], [0.0, 11.585, 0.0], [0.0, 0.0, 11.585]], "sites_fractional": [["Y", 0.2045, 0.3952, 0.6501], ["Y", 0.2526, 0.36, 0.0246], ["O", 0.574, 0.1994, 0.9046], ["Hf", 0.6757, 0.3349, 0.9284], ["Y", 0.5199, 0.3512, 0.237], ["O", 0.2159, 0.8873, 0.0969], ["Y", 0.6962, 0.5762, 0.7199], ["Y", 0.8501, 0.0963, 0.9982], ["O", 0.0068, 0.7253, 0.0957], ["O", 0.0504, 0.8161, 0.5879], ["Y", 0.3202, 0.6197, 0.8033], ["N", 0.5932, 0.4719, 0.8599], ["Y", 0.1625, 0.7957, 0.257], ["Y", 0.9149, 0.9476, 0.7034], ["O", 0.274, 0.1248, 0.1807], ["O", 0.1638, 0.3853, 0.1872], ["O", 0.3444, 0.6003, 0.4339], ["Y", 0.6119, 0.8675, 0.5713], ["O", 0.1168, 0.354, 0.484], ["O", 0.538, 0.1543, 0.2286], ["Y", 0.3606, 0.9065, 0.7794], ["Y", 0.4517, 0.3519, 0.7667], ["Y", 0.0026, 0.6782, 0.7104], ["N", 0.825, 0.7095, 0.2859], ["O", 0.8463, 0.2939, 0.9671], ["N", 0.446, 0.7059, 0.9207], ["N", 0.0141, 0.0288, 0.067], ["O", 0.5492, 0.5385, 0.3095], ["Y", 0.4631, 0.4669, 0.4867], ["O", 0.3236, 0.6793, 0.1917], ["Y", 0.4145, 0.1221, 0.5772], ["O", 0.3119, 0.2423, 0.6975], ["Hf", 0.7043, 0.3278, 0.5497], ["O", 0.0655, 0.2961, 0.7277], ["Hf", 0.9526, 0.6111, 0.2247], ["Y", 0.7161, 0.5871, 0.3911], ["Y", 0.2288, 0.7153, 0.5279], ["Y", 0.8621, 0.6548, 0.9734], ["O", 0.2835, 0.4374, 0.8562], ["Y", 0.8952, 0.8126, 0.4413], ["O", 0.1498, 0.6972, 0.843], ["N", 0.0927, 0.6235, 0.3373], ["Y", 0.4495, 0.7328, 0.3342], ["Y", 0.953, 0.0424, 0.2546], ["Y", 0.6821, 0.1129, 0.3604], ["Y", 0.3964, 0.0186, 0.3115], ["O", 0.8114, 0.0598, 0.8159], ["O", 0.5425, 0.0216, 0.453], ["O", 0.4577, 0.9511, 0.9469], ["O", 0.2789, 0.0098, 0.6544], ["O", 0.5298, 0.9898, 0.705], ["N", 0.2933, 0.1168, 0.4344], ["N", 0.5512, 0.2684, 0.6168], ["O", 0.3655, 0.3688, 0.355], ["O", 0.8758, 0.4719, 0.322], ["O", 0.6108, 0.7422, 0.4351], ["Y", 0.6118, 0.8257, 0.8962], ["Y", 0.084, 0.8304, 0.956], ["O", 0.9296, 0.8053, 0.8447], ["O", 0.3814, 0.4856, 0.6544], ["Y", 0.7029, 0.8354, 0.1866], ["O", 0.1977, 0.2001, 0.9475], ["N", 0.0376, 0.0701, 0.636], ["O", 0.6568, 0.3886, 0.0968], ["O", 0.8716, 0.5553, 0.8053], ["Y", 0.8292, 0.3578, 0.1715], ["Y", 0.5477, 0.0645, 0.0604], ["O", 0.705, 0.9725, 0.0366], ["O", 0.1223, 0.566, 0.6179], ["O", 0.7907, 0.9094, 0.5715], ["O", 0.4084, 0.4315, 0.1033], ["O", 0.6663, 0.3193, 0.3776], ["O", 0.871, 0.6409, 0.5466], ["O", 0.7761, 0.1669, 0.5369], ["O", 0.8201, 0.1705, 0.1897], ["O", 0.6459, 0.5001, 0.5549], ["O", 0.8764, 0.3845, 0.5887], ["Y", 0.1564, 0.9919, 0.4949], ["Y", 0.2624, 0.5207, 0.2736], ["O", 0.2016, 0.9723, 0.8841], ["N", 0.2926, 0.8498, 0.3923], ["Y", 0.9948, 0.5053, 0.4752], ["N", 0.5103, 0.8809, 0.1984], ["Y", 0.3854, 0.8135, 0.0674], ["O", 0.0388, 0.9031, 0.3514], ["Y", 0.9744, 0.2179, 0.5419], ["Y", 0.1705, 0.1298, 0.7636], ["Y", 0.6638, 0.1288, 0.7246], ["Hf", 0.1841, 0.0599, 0.0469], ["N", 0.6886, 0.7067, 0.024], ["O", 0.7407, 0.3076, 0.7578], ["O", 0.3421, 0.7551, 0.6706], ["O", 0.7907, 0.9603, 0.3135], ["Y", 0.2037, 0.2473, 0.3336], ["O", 0.6478, 0.7517, 0.7266], ["O", 0.0417, 0.148, 0.3783], ["Y", 0.9122, 0.369, 0.791], ["Y", 0.5424, 0.567, 0.0216], ["O", 0.9009, 0.5105, 0.0867]]}, "structure_after_r2scan": {"lattice_angstrom": [[11.473, -0.091, -0.001], [-0.091, 11.824, 0.035], [-0.001, 0.035, 11.463]], "sites_fractional": [["Y", 0.2035, 0.3967, 0.6515], ["Y", 0.2496, 0.3609, 0.0222], ["O", 0.5809, 0.1951, 0.9115], ["Hf", 0.679, 0.3335, 0.9288], ["Y", 0.5205, 0.3469, 0.2348], ["O", 0.2181, 0.8905, 0.0972], ["Y", 0.7027, 0.5822, 0.712], ["Y", 0.8478, 0.1002, 0.9999], ["O", 0.0087, 0.7285, 0.0973], ["O", 0.051, 0.8166, 0.5863], ["Y", 0.3213, 0.6197, 0.8], ["N", 0.5998, 0.4689, 0.8579], ["Y", 0.1595, 0.797, 0.2558], ["Y", 0.914, 0.9475, 0.7058], ["O", 0.2726, 0.1235, 0.1829], ["O", 0.1593, 0.384, 0.186], ["O", 0.3423, 0.6002, 0.4333], ["Y", 0.6087, 0.8689, 0.5704], ["O", 0.1148, 0.358, 0.4815], ["O", 0.537, 0.1518, 0.2261], ["Y", 0.3566, 0.9051, 0.7762], ["Y", 0.4512, 0.3537, 0.7662], ["Y", 0.0044, 0.6818, 0.7109], ["N", 0.8255, 0.7114, 0.287], ["O", 0.8513, 0.2965, 0.9694], ["N", 0.4489, 0.6981, 0.9217], ["N", 0.0139, 0.033, 0.0653], ["O", 0.5492, 0.5355, 0.3061], ["Y", 0.4622, 0.4691, 0.4815], ["O", 0.3177, 0.6781, 0.1922], ["Y", 0.415, 0.1226, 0.5771], ["O", 0.3102, 0.2456, 0.6929], ["Hf", 0.7023, 0.3255, 0.5535], ["O", 0.0635, 0.293, 0.7275], ["Hf", 0.9509, 0.6136, 0.2258], ["Y", 0.714, 0.5887, 0.3906], ["Y", 0.2272, 0.7165, 0.5257], ["Y", 0.8641, 0.6561, 0.9724], ["O", 0.2702, 0.4418, 0.8523], ["Y", 0.8936, 0.8134, 0.4429], ["O", 0.1572, 0.7082, 0.8427], ["N", 0.091, 0.626, 0.3398], ["Y", 0.4468, 0.7344, 0.3336], ["Y", 0.9524, 0.0437, 0.2568], ["Y", 0.6832, 0.1154, 0.3588], ["Y", 0.3955, 0.0173, 0.3119], ["O", 0.8102, 0.0538, 0.8183], ["O", 0.5421, 0.0227, 0.4524], ["O", 0.4567, 0.9433, 0.9443], ["O", 0.2784, 0.0123, 0.6549], ["O", 0.5286, 0.9878, 0.7044], ["N", 0.293, 0.1161, 0.4335], ["N", 0.5512, 0.2647, 0.6264], ["O", 0.3632, 0.3704, 0.3524], ["O", 0.8726, 0.4763, 0.3224], ["O", 0.6091, 0.7403, 0.4364], ["Y", 0.6106, 0.8204, 0.8954], ["Y", 0.0843, 0.8347, 0.9557], ["O", 0.9298, 0.8033, 0.8443], ["O", 0.3841, 0.4849, 0.6542], ["Y", 0.7037, 0.8364, 0.1874], ["O", 0.2096, 0.199, 0.9471], ["N", 0.0365, 0.0697, 0.6356], ["O", 0.6632, 0.3867, 0.0989], ["O", 0.875, 0.5578, 0.8045], ["Y", 0.8395, 0.3588, 0.169], ["Y", 0.5457, 0.0574, 0.0602], ["O", 0.7065, 0.9727, 0.0418], ["O", 0.1215, 0.5662, 0.6215], ["O", 0.7899, 0.9083, 0.5727], ["O", 0.411, 0.4262, 0.0952], ["O", 0.6558, 0.3141, 0.3822], ["O", 0.8665, 0.641, 0.5523], ["O", 0.7752, 0.1691, 0.5368], ["O", 0.822, 0.1733, 0.1934], ["O", 0.6456, 0.4956, 0.5539], ["O", 0.8759, 0.3859, 0.5895], ["Y", 0.1538, 0.9928, 0.4956], ["Y", 0.2565, 0.5207, 0.2751], ["O", 0.1993, 0.9751, 0.8821], ["N", 0.2928, 0.8491, 0.3924], ["Y", 0.9919, 0.5052, 0.4788], ["N", 0.5083, 0.8783, 0.1968], ["Y", 0.3835, 0.8076, 0.0654], ["O", 0.0381, 0.9046, 0.3501], ["Y", 0.9739, 0.2182, 0.5452], ["Y", 0.1717, 0.1313, 0.7628], ["Y", 0.6632, 0.1264, 0.7291], ["Hf", 0.1862, 0.0602, 0.0462], ["N", 0.6908, 0.7065, 0.0247], ["O", 0.7472, 0.3, 0.7599], ["O", 0.3458, 0.7553, 0.667], ["O", 0.7892, 0.9607, 0.3149], ["Y", 0.2044, 0.2461, 0.334], ["O", 0.6493, 0.752, 0.725], ["O", 0.0412, 0.1479, 0.3812], ["Y", 0.915, 0.3744, 0.7906], ["Y", 0.547, 0.5636, 0.0214], ["O", 0.906, 0.514, 0.0847]]}, "run_times": ["r²SCAN and HSE06 on the channel's crystal in our DFT code (4 atoms): 11 s on 16 vCPUs (Intel Xeon).", "melt, quench and vibrations of the glass with PET-MAD, 6 runs (99 atoms): 1,020 to 1,263 s each on 4 vCPUs (Intel Xeon).", "r²SCAN relaxation of the glass in our DFT code, 6 runs (99 atoms): 107 to 675 s each on 16 vCPUs (AMD EPYC, Intel Xeon).", "levels of the glass in our DFT code, once with HSE06 and twice with dielectric-dependent PBE0, 6 runs (99 atoms): 338 to 445 s each on 16 vCPUs (AMD EPYC, Intel Xeon).", "melt and quench of the insulator on the channel with PET-MAD, 10 runs (282 atoms): 803 to 6,969 s each on 16 vCPUs (AMD EPYC, Intel Xeon).", "r²SCAN relaxation of the stack in our DFT code, 10 runs (372 atoms): 495 to 2,104 s each on 16 vCPUs (AMD EPYC, Intel Xeon)."]}